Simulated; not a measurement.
{"formula": "Ca2Ni4CuGe3", "space_group": "P-4m2", "property": "orbital make-up of the electronic states", "method": {"name": "r²SCAN, with Löwdin's projections of the states", "program": "our DFT code", "known_error": "In our tests on 61 crystals, our DFT code and VASP agreed within 0.05 eV on a centre and 1 point on a share nine times in ten, but another choice of orbitals often changes a share by 10 to 60% of itself, and typically moves a centre by 0.1 eV, or by 0.3 for an early metal's d and 0.7 for a metal's p."}, "notes": ["Our DFT code projects the states on free atoms' orbitals, made orthogonal by Löwdin's method, and our own script averages over energy, so counts and shares are approximate.", "A shell's centre is the mean energy of the middle 80% of its filled states, over all its element's atoms, and its marks are the means around their 10% and 90% points. Its count includes its share of the bonds, so a formally empty shell has one too.", "Energies are from the Fermi level, and states are counted down to −12 eV, or −17 for Ge 4s and Ge 4p. A shell may have gaps between its marks, so its centre is a mean and needn't be a level. Weight in a distant band can pull a mark far out, and the centre too.", "Densities of states are of both spins, and are converged to about 5%, except beside narrow peaks and in dips. Those at the Fermi level are averaged over about 0.1 eV, so beside a steep edge they take in its tail.", "The rest of the states lies in shells that aren't named, such as most elements' outer s, or in no orbital, as between the atoms. Most metals' empty p shells aren't projected on, so their neighbours' counts and shares take in part of that weight.", "The empty d shell of Ca is projected on for the shares, and not for the counts.", "The d shell of Ca is wide enough to take in part of the neighbours' states, so its weight at the Fermi level can be too high."], "structure": {"cell": {"a": 4.04, "c": 9.698}, "sites": [["Ca", "2g", 0, 0.5, 0.2528], ["Ni", "1a", 0, 0, 0], ["Ni", "1b", 0.5, 0.5, 0], ["Ni", "2g", 0, 0.5, 0.6302], ["Cu", "1c", 0.5, 0.5, 0.5], ["Ge", "1d", 0, 0, 0.5], ["Ge", "2g", 0, 0.5, 0.8726]], "relaxed_in": "r²SCAN", "starting_structure": "a calculated one from the Alexandria database"}, "values": {"filled_shells": {"Ni 3d": {"electrons_per_atom": 8.9, "centre_eV": -1.96, "lower_mark_eV": -3.4, "upper_mark_eV": -0.9}, "Cu 3d": {"electrons_per_atom": 9.8, "centre_eV": -2.99, "lower_mark_eV": -3.9, "upper_mark_eV": -1.4}, "Ge 4s": {"electrons_per_atom": 1.6, "centre_eV": -9.07, "lower_mark_eV": -10.3, "upper_mark_eV": -4.5}, "Ge 4p": {"electrons_per_atom": 3.4, "centre_eV": -3.3, "lower_mark_eV": -5.1, "upper_mark_eV": -0.7}}, "states_at_the_fermi_level_per_eV_per_atom": 0.59, "mean_states_per_eV_per_atom_in_ranges_from_the_fermi_level": {"−1.5 to 0 eV": 0.96, "−0.3 to 0 eV": 0.68, "0 to 0.3 eV": 0.56, "0 to 1.5 eV": 0.43}, "shares_at_the_fermi_level_percent": {"Ni 3d": 46, "Ge 4p": 28, "Ca 3d": 11, "Cu 3d": 3, "Ge 4s": 2, "the rest": 10}, "states_at_the_fermi_level_per_eV_per_atom_of_its_element": {"Ca 3d": 0.34, "Ni 3d": 0.69, "Cu 3d": 0.16, "Ge 4s": 0.045, "Ge 4p": 0.55}}, "ground_state": {"method": "r²SCAN", "program": "our DFT code", "energy_above_hull_meV_per_atom": 24, "magnetic_order": "none"}, "notes_on_the_results": {"notes": ["Within 1.5 eV of the Fermi level the density of states, per eV and atom and averaged over about 0.1 eV, is highest (2.37) at the lower end of that range. Within 1.5 eV of the Fermi level it is lowest (0.31) at the upper end of that range."]}, "run_times": {"this_property": ["Our DFT code, r²SCAN single point with density of states, 2 runs (10 atoms, 324 k-points, 1,792-point k-mesh for the density of states): 40 to 41 s each on 16 vCPUs (AMD EPYC).", "Of these, the runs added for the analysis of the shells (methods run: r²SCAN) used 11 vCPU-minutes.", "Of these, the runs added for the analysis of the Fermi level (methods run: r²SCAN) used 11 vCPU-minutes.", "A calculation may also rest on runs that weren't added for it."]}}